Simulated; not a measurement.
{"formula": "TlSrScCl6", "space_group": "P-31c", "property": "refractive index and optical absorption", "method": {"name": "r²SCAN+rVV10 by independent particles, moved to HSE06's gap, without excitons, local fields, phonons or spin–orbit coupling", "program": "dft", "known_error": "In our tests on 54 crystals with direct gaps over 1.2 eV, it missed the refractive index measured below the gap by 3% on average, while Abbe numbers were about a quarter too high, and absorption near the edge was often only half the measured."}, "notes": ["If p, d or f levels of Tl form a band edge, spin–orbit coupling mixes them, which can brighten a weak or forbidden transition, though not one that parity forbids.", "The onsets rest on HSE06's gap, which is too narrow in such halides, and leave out excitons, which lower a real edge and so take back part of that error. In our tests on five, that gap lay from 1.5 eV under the measured edge of absorption to 0.3 above it.", "In our tests on five halides of Tl or Pb, HSE06's gap with the coupling was 0.4 to 1.0 eV narrower than the measured one.", "The remaining notes are on the crystal's structure and ground state.", "The gap of a halide in r²SCAN+rVV10 is typically 25 to 35% too narrow, by our tests."], "caution": "Some of these results are doubtful; see the notes after them.", "structure": {"cell": {"a": 7.148, "c": 12.515}, "sites": [["Tl", "2b", 0, 0, 0], ["Sr", "2c", "1/3", "2/3", 0.25], ["Sc", "2d", "2/3", "1/3", 0.25], ["Cl", "12i", 0.0405, 0.392, 0.634]], "relaxed_in": "r²SCAN+rVV10", "starting_structure": "a calculated one from the Alexandria database"}, "values": {"refractive_index_at_long_wavelengths": 1.77, "electronic_permittivity": 3.12, "refractive_index_at_589_nm": 1.81, "refractive_index_at_589_nm_by_polarisation": {"across c": 1.81, "along c": 1.79}, "birefringence_at_long_wavelengths": 0.019, "birefringence_at_589_nm": 0.019, "abbe_number": 29, "onset_of_direct_absorption_at_1_per_μm_eV": 4.74, "onset_above_band_gap_eV": 0.27, "onset_of_direct_absorption_at_10_per_μm_eV": 4.94, "direct_absorption_at_589_nm_per_μm": 0, "efficiency_of_an_ideal_solar_cell_0.5_μm_thick_by_direct_absorption_percent": 0.0}, "ground_state": {"method": "r²SCAN+rVV10", "program": "dft", "energy_above_hull_meV_per_atom": 49, "magnetic_order": "none"}, "notes_on_the_results": {"notes": ["Every transition is moved up by 0.94 eV, which makes the least direct gap 4.62 eV, as in HSE06. The band gap in HSE06 is 4.47 eV, and without phonons nothing is absorbed between the two.", "The transition across r²SCAN+rVV10's least direct gap, at Γ, is weak: its Kane energy 2|p|²/m is 0.28 eV, as a mean over polarisations (0.42 across c and 0.00 along c). That is summed over the 2 transitions within about 0.03 eV of the lowest. The first transition at that point whose mean Kane energy is 1 eV or more lies 1.25 eV higher.", "The polarisations' onsets lie close together: their spread, from where one reaches 1 per μm to where all do, is 0.06 eV.", "Up to 12 eV, the mean ε₂, smoothed by 0.1 eV, has 5 peaks, of which the lowest in energy and the most prominent are 1.9 at 5.1 eV, 3.8 at 6.3 eV, 4.6 at 7.3 eV and 4.3 at 8.4 eV.", "Spin–orbit coupling, which is left out, narrows the least direct gap by 0.13 eV, and may move the onsets by as much."]}, "run_times": {"this_property": ["HSE06 single point with band energies (18 atoms, 12 k-points, bands at 3 k-points): 28 s on 16 vCPUs (Intel Xeon).", "r²SCAN+rVV10 single point with independent-particle optics (18 atoms, 48 k-points, 193 bands, k·p interpolation between the k-points): 1.9 min on 4 vCPUs (Intel Xeon).", "r²SCAN+rVV10 single point with independent-particle optics (18 atoms, 48 k-points, 1 k-point for the optics, 67 empty bands): 82 s on 4 vCPUs (Intel Xeon).", "Together these used 20 vCPU-minutes."]}}